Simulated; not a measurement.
{"formula": "RhZr3S6", "space_group": "R-3", "property": "relaxed structure and formation energy", "method": {"name": "r²SCAN", "program": "dft", "known_error": "On compounds other than oxides and halides in our tests, it missed measured formation enthalpies by 0.06 eV per atom and volumes by 1.6% on average. Its competing phases and elements may have used any of our builds. Put on one zero, their energies agreed within 0.13 meV per atom in nine of ten, but about one magnetic run in fifty ended in another state."}, "notes": ["A learned potential took the relaxation's first steps, and DFT finished it. No distortion of lower symmetry was looked for, except any that an order of spins or orbitals brings, so the crystal may be unstable against one.", "The hull is built from a list of measured and predicted phases of these elements, in the same method. Most of those were relaxed by a learned potential and then loosely by DFT, which in a few left the potential's cell as it was.", "In our tests the cohesive energies of 22 transition metals missed by 0.4 eV per atom on average, and a compound carries its elements' errors in proportion.", "The states at the Fermi level are averaged over about 0.1 eV.", "A label such as Zr1 counts that element's sites, in the structure's order.", "Through its 6 S, Rh shares faces with 2 Zr, and corners with 12 Zr. Through its 6 S, Zr1 shares edges with 6 Zr, and corners with 6 Rh. Through its 6 S, Zr2 shares a face with 1 Rh, edges with 6 Zr, and corners with 3 Rh.", "The formation energy is relative to fcc Rh, ω-Zr (lower in r²SCAN than its usual form) and orthorhombic S₈.", "Our list of phases has no other structure of this formula, so none was compared.", "The calculation leaves out spin–orbit coupling, which is strong on Rh, and can change or remove the moments, and with them the order and any gap.", "r²SCAN can give a metal moments that are too large, or that the real one lacks, and can choose the wrong order."], "values": {"formation_energy_eV_per_atom": -1.574, "energy_above_hull_meV_per_atom": 40, "cohesive_energy_eV_per_atom": 5.6, "band_gap_eV": 0.0, "states_at_fermi_level_per_eV_per_atom": 0.31, "unenhanced_sommerfeld_coefficient_mJ_per_K2_per_mol_of_atoms": 0.73, "density_g_per_cm3": 4.76, "volume_Å3_per_atom": 19.86, "magnetic_order": "antiferromagnetic", "kind_of_order_is_decided_in_this_method": true, "net_moment_μB_per_formula_unit": 0.0, "dimensions_of_bonding": 3, "is_polar": false, "nearest_neighbours_Å": {"Rh–S": 2.47, "Zr–S": 2.55}, "neighbours": {"Rh": "6 S at 2.47 Å and 2 Zr at 3.05 Å [RhS₆ octahedron]", "Zr1": "6 S at 2.58 Å [ZrS₆ octahedron]", "Zr2": "6 S (3 at 2.55 and 3 at 2.61 Å) and 1 Rh at 3.05 Å [ZrS₆ octahedron, angles 85 to 93°]", "S": "1 Rh at 2.47 Å and 3 Zr (1 at 2.55, 1 at 2.58 and 1 at 2.61 Å)"}, "shortest_distances_of_other_pairs_Å": {"Zr–Zr": 3.61}, "lowest_mixture_of_other_formulas": [{"formula": "ZrS2", "space_group": "P-3m1", "share_of_atoms": 0.9, "formation_energy_eV_per_atom": -1.793, "structure_is_from": "the Materials Project"}, {"formula": "Rh", "share_of_atoms": 0.1}], "energy_above_that_mixture_meV_per_atom": 40}, "structure": {"cell": {"a": 6.255, "c": 17.584}, "sites": [["Rh", "3a", 0, 0, 0], ["Zr", "3b", 0, 0, 0.5], ["Zr", "6c", 0, 0, 0.1737], ["S", "18f", 0.0053, 0.3269, 0.0805]], "relaxed_in": "r²SCAN", "before_relaxation": {"source": "a calculated one from the Alexandria database", "space_group": "R-3", "cell": {"a": 6.236, "c": 17.765}, "sites": [["Rh", "3a", 0, 0, 0], ["Zr", "3b", 0, 0, 0.5], ["Zr", "6c", 0, 0, 0.1728], ["S", "18f", 0.0049, 0.3277, 0.0798]]}}, "run_times": {"relaxation_and_ground_state": ["The learned potential PET-MAD, first guess at the structure, which DFT may not use (10 atoms): 11 s on 4 vCPUs (AMD EPYC).", "r²SCAN single point, 8 runs: from 9 s (10 atoms, 196 k-points, light settings) to 18 s (10 atoms, 196 k-points, spin-polarised, light settings) on 4 vCPUs (AMD EPYC), summing to 1.8 min.", "r²SCAN single point, 8 runs (spin-polarised): from 10 s (20 atoms, 98 k-points, light settings) to 27 s (20 atoms, 256 k-points) on 16 vCPUs (AMD EPYC), summing to 2.1 min.", "r²SCAN relaxation, 4 runs (spin-polarised): from 12 s (10 atoms, 6×6×6 k-mesh, 4 steps) to 84 s (20 atoms, 240 k-points, 3 steps) on 16 vCPUs (AMD EPYC), summing to 3.2 min.", "r²SCAN single point with band energies (20 atoms, 256 k-points, bands at 118 k-points, spin-polarised): 53 s on 16 vCPUs (AMD EPYC).", "Together these used 1.8 vCPU-hours."]}}